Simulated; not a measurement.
{"material": "amorphous Ti₀.₈Zr₀.₂O₂ on Si₃Ge", "family": "amorphous insulators on silicon, germanium and other cubic channels", "design": {"channel": "Si3Ge", "host": "Ti", "guest": "Zr", "share": 0.2, "nitrogen": 0}, "what": "one cell of amorphous Ti₀.₈Zr₀.₂O₂", "formula": "Ti28Zr7O70", "method": "Quenched from the melt with the learned potential PET-MAD, which also gave the vibrations, and relaxed with its cell in r²SCAN (our DFT code). The gap with vibrations is from one snapshot, so its difference from the gap at rest is noisy. A gap is at Γ. It passes over one filled level for every 20 anions, and up to as many empty ones that are spread over fewer than ten atoms. The number of empty levels that are passed over is 0 in r²SCAN, 0 in HSE06, and in dielectric-dependent PBE0 0 at rest and 1 in the snapshot. So those four gaps may not all end on the same level. With no empty level passed over in each, and the same filled ones, the gaps would be 3.36, 4.55, 5.08 and 4.81 eV. Our DFT code is version 0.2.0, and VASP is version 6.6.1, in our patched build r10. PET-MAD gives forces in two ways, as the gradient of its energy and by a quicker direct prediction, which needn't agree with it. This cell was quenched with the gradient, and the glasses in the method's own check against measurements with the direct forces. The optical permittivity is from r²SCAN in VASP.", "check_against_measurements": {"summary": "This method failed its check, against internal photoemission from one group on 12 channels and photoemission from seven groups on silicon. Between channels, a change in the insulator's conduction edge over the channel's valence edge was 0.68 eV off (root mean square), where 0.5 was allowed and predicting no change gives 0.70. A change of insulator was 0.69 eV off for electrons, against 0.64, and 0.87 for holes, against 0.92. Without silica, both were about twice as far off as predicting no change. Against internal photoemission, the conduction edges of insulators other than silica lay 0.5 eV too low on silicon, on average, and 0.5 eV too high on germanium. Barriers for holes were 0.7 eV too high on average, and Al₂O₃'s and HfO₂'s on silicon 0.9 to 2.3 eV too high. Nine of the alloy channels weren't compared, SiGe among them. The channel's gap, which the barrier for electrons subtracts, is unchecked, as are the density, the permittivity and the bonds.", "properties": {}}, "caveats": ["By our own rule, a cell is partly crystallised if its cations' strongest Bragg peak is over half a perfect crystal's. Glassy ones have 0.15 to 0.4 of it, and some lie between.", "The hybrid's gaps of these glasses can miss those of real films by about 2 eV either way. Silica's is 9.9 eV against a measured 8.9 (Afanas'ev and Stesmans, 2000)."], "quench_ps": 14.4, "partly_crystallised": false, "density_g_cm3": 3.602, "optical_permittivity_zz": 4.429, "gap_ev": {"r2scan": 3.357, "hse06": 4.55, "dielectric_dependent_pbe0": 5.085, "dielectric_dependent_pbe0_with_vibrations": 4.884}, "cations": {"Ti": {"anions_around": 5.25, "median_bond_angstrom": 1.913}, "Zr": {"anions_around": 6.429, "median_bond_angstrom": 2.13}}, "largest_force_left_ev_angstrom": 0.037, "structure_from_learned_potential": {"lattice_angstrom": [[11.289, 0.0, 0.0], [0.0, 11.289, 0.0], [0.0, 0.0, 11.289]], "sites_fractional": [["O", 0.9824, 0.0527, 0.0398], ["Ti", 0.7599, 0.1344, 0.7578], ["Ti", 0.173, 0.8798, 0.7881], ["O", 0.7412, 0.9198, 0.4396], ["Ti", 0.3945, 0.4493, 0.6621], ["O", 0.1155, 0.2544, 0.8679], ["O", 0.0075, 0.5948, 0.5334], ["Ti", 0.2918, 0.0936, 0.5253], ["O", 0.4799, 0.4272, 0.8095], ["O", 0.6397, 0.3625, 0.944], ["Ti", 0.6641, 0.8445, 0.5686], ["O", 0.8507, 0.8898, 0.1767], ["O", 0.2686, 0.7176, 0.4424], ["Ti", 0.2549, 0.6864, 0.0441], ["O", 0.3196, 0.9253, 0.7284], ["O", 0.7164, 0.8481, 0.0043], ["O", 0.7518, 0.6496, 0.2691], ["O", 0.2872, 0.9334, 0.4842], ["O", 0.9379, 0.7616, 0.3812], ["Ti", 0.1081, 0.1306, 0.9868], ["O", 0.5531, 0.181, 0.0275], ["O", 0.7764, 0.8088, 0.6699], ["Ti", 0.2996, 0.6095, 0.3002], ["O", 0.9425, 0.6948, 0.7793], ["O", 0.8329, 0.1669, 0.6124], ["O", 0.7638, 0.1091, 0.0627], ["O", 0.2902, 0.5507, 0.1446], ["Zr", 0.1529, 0.4399, 0.8856], ["O", 0.3049, 0.5613, 0.9188], ["O", 0.9614, 0.5045, 0.2414], ["O", 0.3655, 0.6066, 0.6433], ["Ti", 0.7943, 0.4037, 0.8826], ["Zr", 0.4956, 0.0231, 0.7398], ["Zr", 0.9184, 0.9267, 0.3382], ["O", 0.4561, 0.6714, 0.3058], ["O", 0.3898, 0.3578, 0.0032], ["O", 0.1696, 0.0383, 0.8657], ["O", 0.2777, 0.3518, 0.7627], ["Zr", 0.3489, 0.7955, 0.594], ["O", 0.1685, 0.5274, 0.3779], ["Ti", 0.8372, 0.9781, 0.0166], ["O", 0.1795, 0.1439, 0.6306], ["O", 0.3887, 0.7658, 0.0259], ["O", 0.327, 0.9893, 0.2604], ["O", 0.0746, 0.3005, 0.4246], ["O", 0.4353, 0.2393, 0.2101], ["Ti", 0.6973, 0.2561, 0.0674], ["Ti", 0.2357, 0.1927, 0.7733], ["O", 0.5353, 0.4304, 0.5859], ["O", 0.5088, 0.8755, 0.6209], ["Ti", 0.3765, 0.3898, 0.1746], ["Ti", 0.9405, 0.266, 0.5042], ["O", 0.8284, 0.254, 0.838], ["O", 0.5297, 0.9093, 0.8712], ["Ti", 0.9677, 0.4698, 0.0848], ["Zr", 0.8994, 0.5933, 0.3794], ["O", 0.6218, 0.4849, 0.3738], ["Ti", 0.4947, 0.2597, 0.9083], ["O", 0.2278, 0.7502, 0.2104], ["O", 0.3857, 0.1495, 0.8369], ["Ti", 0.9936, 0.6912, 0.933], ["Zr", 0.9248, 0.5282, 0.6852], ["O", 0.1575, 0.7766, 0.9191], ["O", 0.2727, 0.419, 0.5456], ["O", 0.8285, 0.3448, 0.4139], ["Ti", 0.2177, 0.3665, 0.3873], ["Ti", 0.236, 0.8769, 0.3242], ["O", 0.5981, 0.6978, 0.5219], ["O", 0.6048, 0.1694, 0.7915], ["Ti", 0.46, 0.5133, 0.943], ["O", 0.9525, 0.481, 0.8805], ["O", 0.3757, 0.4558, 0.3281], ["Ti", 0.3054, 0.154, 0.2322], ["Ti", 0.7439, 0.0813, 0.4971], ["O", 0.8896, 0.094, 0.4134], ["Ti", 0.5475, 0.7879, 0.9725], ["Ti", 0.5776, 0.5999, 0.2387], ["Ti", 0.8943, 0.8611, 0.7748], ["O", 0.2214, 0.1299, 0.0944], ["O", 0.4225, 0.1212, 0.6003], ["O", 0.8164, 0.0036, 0.8395], ["O", 0.2307, 0.3203, 0.2258], ["Ti", 0.6357, 0.545, 0.5292], ["O", 0.9564, 0.3621, 0.6251], ["O", 0.6748, 0.2937, 0.2192], ["Ti", 0.7726, 0.7457, 0.1283], ["O", 0.7596, 0.4909, 0.7543], ["O", 0.2835, 0.1936, 0.3989], ["O", 0.0258, 0.9165, 0.7139], ["O", 0.1906, 0.7548, 0.6678], ["Ti", 0.6771, 0.3247, 0.3696], ["O", 0.8739, 0.6456, 0.0468], ["O", 0.6697, 0.0177, 0.6373], ["O", 0.08, 0.3679, 0.0485], ["O", 0.1142, 0.5231, 0.7277], ["O", 0.6375, 0.1846, 0.4403], ["O", 0.0931, 0.9454, 0.3226], ["O", 0.5507, 0.6457, 0.9009], ["Zr", 0.1809, 0.5851, 0.5637], ["O", 0.9382, 0.8455, 0.9386], ["O", 0.6063, 0.7196, 0.127], ["O", 0.5172, 0.5003, 0.1241], ["O", 0.7953, 0.5511, 0.5315], ["O", 0.8296, 0.3787, 0.0544], ["O", 0.0965, 0.5886, 0.015]]}, "structure_after_r2scan": {"lattice_angstrom": [[11.563, -0.136, -0.13], [-0.136, 10.946, 0.002], [-0.13, 0.002, 11.288]], "sites_fractional": [["O", 0.979, 0.0658, 0.0361], ["Ti", 0.7542, 0.1341, 0.7524], ["Ti", 0.1727, 0.8864, 0.7924], ["O", 0.7307, 0.9114, 0.4454], ["Ti", 0.3903, 0.4459, 0.6639], ["O", 0.107, 0.2545, 0.845], ["O", 0.0135, 0.5897, 0.5209], ["Ti", 0.2994, 0.0985, 0.526], ["O", 0.4752, 0.4394, 0.8168], ["O", 0.6443, 0.3683, 0.9394], ["Ti", 0.6603, 0.8403, 0.5791], ["O", 0.8552, 0.8871, 0.1741], ["O", 0.269, 0.7182, 0.4421], ["Ti", 0.2539, 0.6878, 0.0457], ["O", 0.3204, 0.9307, 0.7348], ["O", 0.723, 0.8404, 0.9995], ["O", 0.7572, 0.6285, 0.2598], ["O", 0.29, 0.9356, 0.4852], ["O", 0.9263, 0.756, 0.3811], ["Ti", 0.097, 0.1599, 0.991], ["O", 0.5544, 0.1851, 0.028], ["O", 0.7775, 0.8157, 0.6769], ["Ti", 0.3081, 0.6109, 0.3026], ["O", 0.9455, 0.6967, 0.7742], ["O", 0.8264, 0.168, 0.6082], ["O", 0.7623, 0.1084, 0.0654], ["O", 0.2956, 0.549, 0.1441], ["Zr", 0.1487, 0.4389, 0.8711], ["O", 0.2952, 0.5629, 0.916], ["O", 0.9697, 0.4937, 0.2323], ["O", 0.3598, 0.6071, 0.6453], ["Ti", 0.7898, 0.4115, 0.873], ["Zr", 0.4944, 0.0239, 0.744], ["Zr", 0.92, 0.9244, 0.3388], ["O", 0.4602, 0.6763, 0.3154], ["O", 0.3993, 0.3631, 0.0079], ["O", 0.1704, 0.0452, 0.8688], ["O", 0.278, 0.3538, 0.7685], ["Zr", 0.3439, 0.798, 0.6017], ["O", 0.1744, 0.525, 0.3723], ["Ti", 0.8393, 0.9811, 0.0148], ["O", 0.1879, 0.1404, 0.6292], ["O", 0.3916, 0.7571, 0.0296], ["O", 0.3193, 0.984, 0.2582], ["O", 0.0736, 0.292, 0.4215], ["O", 0.4315, 0.2333, 0.2081], ["Ti", 0.6969, 0.2599, 0.0648], ["Ti", 0.2357, 0.1829, 0.7761], ["O", 0.5277, 0.4213, 0.5964], ["O", 0.5063, 0.8686, 0.6291], ["Ti", 0.381, 0.3908, 0.1789], ["Ti", 0.9386, 0.2621, 0.4924], ["O", 0.8251, 0.2631, 0.8289], ["O", 0.5308, 0.9162, 0.8827], ["Ti", 0.9716, 0.4589, 0.0794], ["Zr", 0.8977, 0.5771, 0.3729], ["O", 0.6249, 0.4822, 0.396], ["Ti", 0.4979, 0.2674, 0.907], ["O", 0.2277, 0.7478, 0.2109], ["O", 0.3902, 0.1534, 0.8378], ["Ti", 0.9914, 0.6854, 0.9309], ["Zr", 0.9256, 0.5297, 0.6707], ["O", 0.1565, 0.7775, 0.9225], ["O", 0.2682, 0.4133, 0.5457], ["O", 0.8393, 0.357, 0.3993], ["Ti", 0.2168, 0.3611, 0.3838], ["Ti", 0.2304, 0.8738, 0.3286], ["O", 0.606, 0.6783, 0.5577], ["O", 0.6061, 0.1726, 0.7939], ["Ti", 0.4468, 0.5248, 0.9492], ["O", 0.9447, 0.4851, 0.8693], ["O", 0.3773, 0.4534, 0.3336], ["Ti", 0.3, 0.1513, 0.2272], ["Ti", 0.7376, 0.0782, 0.4948], ["O", 0.884, 0.093, 0.4144], ["Ti", 0.5523, 0.7922, 0.9852], ["Ti", 0.582, 0.6022, 0.2538], ["Ti", 0.9006, 0.8662, 0.7754], ["O", 0.2166, 0.1328, 0.0871], ["O", 0.4296, 0.1272, 0.6005], ["O", 0.8184, 0.0084, 0.8397], ["O", 0.2323, 0.3204, 0.2216], ["Ti", 0.653, 0.5286, 0.5764], ["O", 0.953, 0.3596, 0.6174], ["O", 0.6709, 0.3162, 0.2102], ["Ti", 0.7756, 0.7403, 0.1259], ["O", 0.7467, 0.4929, 0.7298], ["O", 0.2854, 0.1938, 0.3951], ["O", 0.0294, 0.9241, 0.7155], ["O", 0.1878, 0.757, 0.6676], ["Ti", 0.6841, 0.3333, 0.3638], ["O", 0.8773, 0.6391, 0.0435], ["O", 0.6629, 0.0204, 0.637], ["O", 0.071, 0.338, 0.0367], ["O", 0.1101, 0.5223, 0.7198], ["O", 0.6419, 0.187, 0.4305], ["O", 0.0898, 0.942, 0.3263], ["O", 0.5576, 0.6493, 0.9131], ["Zr", 0.1814, 0.5815, 0.5577], ["O", 0.9404, 0.8459, 0.9384], ["O", 0.6115, 0.7349, 0.1455], ["O", 0.5182, 0.5079, 0.1372], ["O", 0.805, 0.554, 0.5267], ["O", 0.8318, 0.3777, 0.0435], ["O", 0.0941, 0.5763, 0.0108]]}, "run_times": ["r²SCAN and HSE06 on the channel's crystal in our DFT code (8 atoms): 120 s on 16 vCPUs (Intel Xeon).", "melt and quench of the insulator on the channel with PET-MAD, 10 runs (224 atoms): 690 to 1,051 s each on 16 vCPUs (AMD EPYC, Intel Xeon).", "r²SCAN relaxation of the stack in our DFT code, 10 runs (224 atoms): 220 to 467 s each on 16 vCPUs (AMD EPYC, Intel Xeon).", "melt, quench and vibrations of the glass with PET-MAD, on its energy's gradient, 6 runs (105 atoms): 2,030 to 4,147 s each on 4 vCPUs (AMD EPYC, Intel Xeon).", "r²SCAN relaxation of the glass in our DFT code, 6 runs (105 atoms): 152 to 513 s each on 16 vCPUs (AMD EPYC, Intel Xeon).", "levels of the glass in our DFT code, once with HSE06 and twice with dielectric-dependent PBE0, 6 runs (105 atoms): 256 to 334 s each on 16 vCPUs (AMD EPYC)."]}